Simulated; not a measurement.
{"formula": "Ti4Sb2P", "space_group": "Pbam", "property": "optical response and colour of a metal", "method": {"name": "r²SCAN", "program": "dft", "known_error": "In our tests on 21 metals, its reflectance near 633 nm missed the measured one by 4 percentage points in the median, but by 19 to 28 in copper, TiN and AuAl₂, and in an earlier test by 38 in VN."}, "notes": ["The spectrum is that of independent particles, without local fields or spin–orbit coupling. The free electrons' damping isn't calculated, but taken as 0.1 eV. The transitions between bands are smeared by 0.1 eV, and their lifetimes, which would smooth peaks and dips, are left out.", "A reflectance is a flat surface's at normal incidence, and the colour is that of its mirror reflection in daylight. They and ε are means over polarisations. The film is free-standing and has that mean ε, and the sunlight is AM1.5G. The sphere is far smaller than the wavelength, and a value for a range is a mean over photon energy.", "The lowest plasmon is taken as the first energy at which ε₁ rises through zero with an ε₂ under 2, or under 5 if that zero is sharp. The strongest peak of energy loss can lie far higher. Over 8 eV ε₁ often grazes zero, so the plasmon can be many eV wide, and another zero could have counted. Its energy hasn't been tested against measurement."], "structure": {"cell": {"a": 7.123, "b": 10.294, "c": 3.638}, "sites": [["Ti", "4g", 0.1958, 0.0751, 0], ["Ti", "4h", 0.1373, 0.7922, 0.5], ["Sb", "4g", 0.0765, 0.3455, 0], ["P", "2b", 0, 0, 0.5]], "relaxed_in": "r²SCAN", "starting_structure": "a calculated one from the Alexandria database"}, "values": {"unscreened_plasma_energy_of_free_electrons_eV": 1.91, "least_unscreened_plasma_energy_over_polarisations_eV": 1.65, "polarisation_of_plasmon_and_onset": "along c", "lowest_plasmon_eV": 17.92, "interband_onset_eV": null, "reflectance_percent": {"450 nm": 42, "550 nm": 48, "633 nm": 49, "650 nm": 49}, "permittivity_at_633_nm": {"ε1": 2.6, "ε2": 18}, "interband_ε2": {"0.5 eV": 52, "0.75 eV": 35, "1 eV": 29, "1.25 eV": 24, "1.5 eV": 21, "2 eV": 17, "3 eV": 12, "5 eV": 10}, "colour_CIELAB": {"L*": 74, "a*": 0, "b*": 6, "C*": 6}, "sunlight_absorbed_by_an_opaque_piece_percent": 49, "daylight_through_a_10_nm_film_percent": 29, "width_of_hyperbolic_range_eV": 0.0, "absorption_of_a_small_sphere_in_water_um2_per_um3": {"400 to 700 nm": 16, "700 to 1350 nm": 5.8}, "mean_interband_ε2_from_800_to_2500_nm": 30}, "ground_state": {"method": "r²SCAN", "program": "dft", "energy_above_hull_meV_per_atom": 99, "magnetic_order": "none"}, "notes_on_the_results": {"notes": ["The free electrons' plasma energy is 1.91 eV (1.7 along a, 1.9 along b and 2.2 along c). The plasmon is given for light polarised along c, where the crystal conducts best. That polarisation's ε₁ first rises through zero at 0.77 eV, but with an ε₂ of 32 that is too damped to count as a plasmon. The lowest zero that is sharp, or has little loss, is the plasmon at 17.92 eV.", "Up to 8 eV, the mean ε₂ of the transitions between bands has a local peak of 13 at 4.0 eV. For light polarised along c, the ε₂ of the transitions between bands is already over 1 at 0.3 eV, the lowest energy that is looked at, so no onset is given. A clear window, in which it stays under 1 just above the plasmon, is looked for only where the plasmon lies under 5 eV.", "At 633 nm, depending on the polarisation, it reflects 49% along a, 54% along b and 45% along c, a contrast of 9 points.", "The absorption of a small sphere of it in water has no strong, clear peak between 0.5 and 5 eV, but rises to 49 μm² per μm³ by 5 eV. The sphere's plasmon needs ε₁ near −3.5 and a small ε₂.", "From 4.21 eV to 4.94 eV, ε₁ is negative for one polarisation and positive for another, and that is the widest of several such stretches. But to count as hyperbolic it has to be larger in size than ε₂ in both, and no such range is 0.05 eV wide. Within that stretch it comes nearest at 4.86 eV, where ε is −1.4 + 10i along a, 2.0 + 13i along b and −1.1 + 9.8i along c."]}, "run_times": {"this_property": ["r²SCAN single point with independent-particle optics (14 atoms, 216 k-points, 108-point k-mesh for the optics, 202 bands, k·p interpolation between the k-points): 2.6 min on 4 vCPUs (Intel Xeon)."]}}